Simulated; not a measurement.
{"formula": "ScSeS", "space_group": "P-1", "property": "infrared spectrum", "method": {"name": "r²SCAN, from the harmonic vibrations at Γ and the Born charges", "program": "dft", "known_error": "In our tests of r²SCAN on 200 measured infrared and Raman lines of 41 crystals, half of the frequencies were within 1.6% and nine in ten within 7%, soft ones worst, but no intensity was compared with a measurement."}, "notes": ["By symmetry, the optical modes are 9Ag, seen in Raman spectra alone; and 6Au, seen in infrared spectra alone.", "Only a few kinds of bond are examined in naming a mode's motion, so it may also stretch others.", "The lines are at their harmonic, transverse frequencies. Stability away from Γ wasn't calculated. Intensities are areas, averaged over directions and for a mole of the formula as it's written. A relative one has the largest as 100, and is null where symmetry forbids the line. Only the main shares of the kinetic energy are given.", "The remaining notes are on the crystal's structure and ground state.", "The gap in r²SCAN is typically 20 to 30% too narrow, by our tests."], "caution": "Some of these results are doubtful; see the notes after them.", "values": {"infrared_active_lines": 6, "strongest_line_cm-1": 231, "its_intensity_km_per_mol": 592, "total_intensity_km_per_mol": 1760, "highest_polar_longitudinal_frequency_cm-1": 358, "lines": [{"frequency_cm-1": 87, "symmetry": "Ag", "relative_intensity": null, "raman_active": true, "kinetic_energy": "Se 77%, Sc 16%"}, {"frequency_cm-1": 87, "symmetry": "Au", "relative_intensity": 9, "raman_active": false, "kinetic_energy": "Se 49%, Sc 33%, S 18%"}, {"frequency_cm-1": 115, "symmetry": "Ag", "relative_intensity": null, "raman_active": true, "kinetic_energy": "Se 74%, Sc 22%"}, {"frequency_cm-1": 121, "symmetry": "Ag", "relative_intensity": null, "raman_active": true, "kinetic_energy": "Sc 68%, Se 25%"}, {"frequency_cm-1": 126, "symmetry": "Au", "relative_intensity": 5, "raman_active": false, "kinetic_energy": "Se 48%, S 30%, Sc 21%"}, {"frequency_cm-1": 159, "symmetry": "Ag", "relative_intensity": null, "raman_active": true, "kinetic_energy": "Sc 73%"}, {"frequency_cm-1": 175, "symmetry": "Au", "relative_intensity": 27, "raman_active": false, "kinetic_energy": "Se 48%, Sc 41%"}, {"frequency_cm-1": 221, "symmetry": "Ag", "relative_intensity": null, "raman_active": true, "kinetic_energy": "S 56%, Sc 28%, Se 16%"}, {"frequency_cm-1": 231, "symmetry": "Au", "relative_intensity": 100, "raman_active": false, "kinetic_energy": "Sc 50%, S 49%", "motion": "stretches Sc–S"}, {"frequency_cm-1": 263, "symmetry": "Au", "relative_intensity": 94, "raman_active": false, "kinetic_energy": "S 62%, Sc 38%", "motion": "stretches Sc–S"}, {"frequency_cm-1": 266, "symmetry": "Ag", "relative_intensity": null, "raman_active": true, "kinetic_energy": "Se 74%, S 24%", "motion": "stretches Se–Se"}, {"frequency_cm-1": 275, "symmetry": "Ag", "relative_intensity": null, "raman_active": true, "kinetic_energy": "S 65%, Se 18%, Sc 18%", "motion": "stretches Sc–S"}, {"frequency_cm-1": 292, "symmetry": "Au", "relative_intensity": 61, "raman_active": false, "kinetic_energy": "S 68%, Sc 31%", "motion": "stretches Sc–S"}, {"frequency_cm-1": 293, "symmetry": "Ag", "relative_intensity": null, "raman_active": true, "kinetic_energy": "Sc 59%, S 39%", "motion": "stretches Sc–S"}, {"frequency_cm-1": 302, "symmetry": "Ag", "relative_intensity": null, "raman_active": true, "kinetic_energy": "S 84%", "motion": "stretches Sc–S"}]}, "structure": {"cell": {"a": 3.892, "b": 5.166, "c": 6.981, "alpha": 70.28, "beta": 77.33, "gamma": 87.69}, "sites": [["Sc", "2i", 0.2078, 0.1741, 0.1787], ["Se", "2i", 0.3939, 0.7741, 0.5253], ["S", "2i", 0.2039, 0.7188, 0.0767]], "relaxed_in": "r²SCAN", "starting_structure": "a calculated one from the Alexandria database"}, "ground_state": {"method": "r²SCAN", "program": "dft", "energy_above_hull_meV_per_atom": 67, "magnetic_order": "none"}, "notes_on_the_results": {"notes": ["The second strongest line, at 263 cm⁻¹, is 94% as strong as the strongest, so a small error could make them change places.", "The Born charges, as means over directions and each element's atoms, are 3.96 for Sc, −1.32 for Se and −2.64 for S. A line's dipole needn't follow from the mean Born charges, since their principal values run from −2.05 to −0.51 for Se and from −3.12 to −2.12 for S."]}, "run_times": {"this_property": ["r²SCAN DFPT Γ-point phonons, permittivity and Born charges with their ground state (6 atoms, 200 k-points, 693-point k-mesh for the density and further k-points of its own for the field's response): 1.9 min on 16 vCPUs (AMD EPYC)."]}}